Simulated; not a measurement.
{"formula": "K2OsO2Cl4", "space_group": "I4/mmm", "property": "elastic stiffness", "method": {"name": "r²SCAN, from the stresses under small strains with the atoms relaxed, at 0 K", "program": "dft", "known_error": "In our tests of r²SCAN on semiconductors and insulators without moments, the bulk modulus was typically 6% from the measured one (167 crystals), and the shear modulus 4%, mostly too high (57)."}, "notes": ["The values leave out spin–orbit coupling.", "The remaining notes are on the crystal's structure and ground state.", "The gap in r²SCAN is typically 20 to 30% too narrow, by our tests."], "caution": "Some of these results are doubtful; see the notes after them.", "structure": {"cell": {"a": 7.043, "c": 8.599}, "sites": [["K", "4d", 0, 0.5, 0.25], ["Os", "2a", 0, 0, 0], ["O", "4e", 0, 0, 0.2016], ["Cl", "8h", 0.2411, 0.2411, 0]], "relaxed_in": "r²SCAN", "starting_structure": "a measured one from the Crystallography Open Database"}, "values": {"bulk_modulus_GPa": null, "shear_modulus_GPa": null, "young_modulus_GPa": null, "poisson_ratio": null, "elastically_stable": null, "elastic_constants_GPa": null, "density_g_per_cm3": 3.44}, "measured": ["Measured: density 3.42 g/cm³.", "Measured: density 3.4 g/cm³ (tetragonal, single crystal)."], "ground_state": {"method": "r²SCAN", "program": "dft", "energy_above_hull_meV_per_atom": 14, "magnetic_order": "none"}, "notes_on_the_results": {"notes": ["A strain of about 1% moves atoms by up to 0.29 Å, and that cell ends about 2 meV per atom below the relaxed crystal. So the crystal is unstable, or only a small barrier keeps it from a lower structure, and there are no reliable elastic constants. Atoms of the site O move furthest, one of them roughly along a, under the strain ε₂ = −1%, ε₅ = +1.5% (x along a and y in the plane of a and b).", "A linear fit to the stresses all the same gives, in GPa, C₁₁ = 27.7, C₁₂ = 8.4, C₁₃ = 8.8, C₃₃ = 21.3, C₄₄ = 3.7, C₆₆ = 8.4 (atoms relaxed under strains of about 1%, x along a and y in the plane of a and b). Hill's mean of those gives a bulk modulus of 14.2 GPa and a shear modulus of 6.1 GPa. These numbers may be far off, and don't count as results.", "That fit includes the lower structure's stress, so its numbers aren't this crystal's."]}, "run_times": {"this_property": ["r²SCAN relaxation in a fixed cell for the elastic constants, 3 runs (9 atoms, 5×5×5 k-mesh): from 10 s (4 steps) to 17 s (8 steps) on 16 vCPUs (AMD EPYC), summing to 42 s.", "r²SCAN relaxation in a fixed cell for the elastic constants (9 atoms, 5×5×5 k-mesh, 4 steps): 28 s on 4 vCPUs (AMD EPYC).", "Together these used 13 vCPU-minutes."]}}